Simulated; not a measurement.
{"fragment": "O", "formula": "O", "covered_by": "O*, 7 in the cell, or 6.2 a nm²", "face": "Mo(110)", "about": "Part of a network of reactions for the thermal atomic layer deposition of Mo on itself. The slab was cut from the crystal at rev-vdW-DF2's lattice (a = 3.149 Å), and is 6.7 Å thick, with its lowest 50% of atoms held. In rev-vdW-DF2's tests of this slab with Cl, CO and an adatom, a finer k-mesh than the energies' moved an energy of adsorption by up to 0.03 eV (1.5%), a wider cell (where the site was the same) by 0.02 eV (0.8%), and more held layers by 0.02 eV (0.9%), where the percentages are of those energies' mean size. ", "method": "Plane-wave PAW DFT in our DFT code. rev-vdW-DF2 made the structures and vibrations, from starts that learned potentials proposed, and r²SCAN+rVV10, optB88-vdW and RPBE are single points on those structures. optB88-vdW is close kin to rev-vdW-DF2, so their agreement shows little. RPBE has no dispersion, so it binds large fragments too weakly, to the slab and to each other. A star marks what is adsorbed. Energies are electronic, with no zero-point energy unless they say so. PET-MAD ran with D3 dispersion. The slab is Mo64, with its lowest 32 atoms held, in a cell of 1.12 nm² by 20 Å, with a dipole correction. Its k-mesh is 2×2 shifted for structures and 3×3 for energies, which are extrapolated from a Gaussian smearing of 0.2 eV. Each energy had a search for lower electronic states. rev-vdW-DF2's also tested for a magnet, and the other methods have spin only where it found one. In a bond or a structure the slab's atoms are marked (s) and the layer's (l), and z is from the slab's highest atom under the layer alone. Atoms count as bonded within 1.22 times the sum of their covalent radii plus 0.1 Å, and hollows of different stacking aren't told apart. Wavenumbers are with the slab held still, so by the reduced mass the stretch of a bond to one of its atoms is too low, by up to about half where that atom is much the lighter. The layer is held still too, so the stretch of a heavy atom's bond to one of its light atoms can be several times too low. The layer's copies are spectators, and whatever the equation names is added to them. Every structure has that same count, which stay whole on the slab but are arranged anew, and its energy is taken against the layer alone, as its own search arranged it, which needn't be the lowest way. What is added can squeeze the spectators into the rest of a small cell, which can cost more than on a wide face at this coverage. Only a metal atom that is added, bare or in a complex, may bond to spectators, and not if one of its ligands is their like. Any other bond to one counts as another species, and so as another step. Whether such a layer would form, or last at a process's temperature, isn't tested here.", "the_layer_alone_in_rev-vdW-DF2": {"copies_by_their_bonds": {"O to 3 Mo": 7}}, "known_errors": ["Against 9 binding energies of H, O and small molecules on Ru, Rh and Ir, derived from measurements, the mean absolute error was 0.33 eV (29% of the mean size) in rev-vdW-DF2, 0.49 (43%) in r²SCAN+rVV10, 0.33 (29%) in optB88-vdW and 0.29 (25%) in RPBE. In rev-vdW-DF2, all of them were too strong. RPBE's error is mostly that of NH₃ and two alkanes, which it binds too weakly or not at all. In rev-vdW-DF2, 7 differences between them of over 0.2 eV (0.61 on average) were 25% off, and 100% had the right sign. So rev-vdW-DF2 missed our pass mark (0.2 eV and 25%, with differences under 50% off and 85% right in sign). Trends between faces are barely tested. No measured case had a halogen, a precursor or a large ligand, or was on Mo or a compound.", "That check is of clean faces. Among spectators only two values were checked, water's binding among O on Ru and CO's barrier to burning among O on Rh (with 0.44 of a layer, against the measured 0.5), and the mean absolute error was 0.18 eV (20% of the mean size) in rev-vdW-DF2, 0.33 (37%) in r²SCAN+rVV10, 0.18 (21%) in optB88-vdW and 0.27 (30%) in RPBE. These are too few for a pass.", "A lower arrangement may exist. A fragment that is no step's reactant has seldom had such a start.", "Of 161 random states and tops on covered faces, a search twice as long from another seed found one lower by over 0.1 eV for 29 (18%), by 1.12 eV at most, and only a higher one for 25. It found one for 1 of the 2 that had none.", "In 14 random cases with no spin in the narrower cells, VASP's r²SCAN+rVV10 gave the saddles' heights over their two ends within 0.008 eV of this program's on average (1.0% of their mean size), and 0.04 eV at worst."], "search": "The learned potential PET-MAD relaxed 56 starts, and then 32 changes to the lowest. Another learned potential relaxed the lowest again. DFT relaxed 3 of the proposed structures.", "reaction": "H2O(g) → O* + H2(g)", "its_energy_eV": {"covered": {"rev-vdW-DF2": -1.51, "r²SCAN+rVV10": -1.62, "optB88-vdW": -1.57, "RPBE": -1.01, "range": "0.61 eV, 43% of their mean size (0.11 eV without RPBE)", "signs": "agree"}, "clean": {"rev-vdW-DF2": -1.82, "r²SCAN+rVV10": -1.92, "optB88-vdW": -1.91, "RPBE": -1.41}}, "rise_from_the_clean_face_eV": {"rev-vdW-DF2": 0.31, "r²SCAN+rVV10": 0.3, "optB88-vdW": 0.34, "RPBE": 0.4, "range": "0.10 eV, 30% of their mean size (0.04 eV without RPBE)", "signs": "agree"}, "in_rev-vdW-DF2": {"bonded": "O to 3 Mo", "bonded_on_the_clean_face": "O to 3 Mo", "bonds_to_the_slab_Å": {"O1–Mo(s)": [2.02, 2.05, 2.06]}, "bader_charge_e": -1.04, "work_function_eV": {"the_layer_alone": 5.21, "with_it": 5.38}, "wavenumbers_cm-1": "357 407 504", "to_the_nearest_spectators_Å": ["O1–O(l) 2.73", "O1–O(l) 2.73", "O1–O(l) 4.64"], "structure_Å": "O1 0.00 0.00 1.12; Mo(s) 1.35 1.04 -0.01; Mo(s) -0.30 -1.62 -0.04; Mo(s) -1.38 1.04 -0.01; O(l) -2.73 0.00 1.12; O(l) 2.73 0.00 1.12; O(l) -0.73 4.58 1.12"}, "run_times": ["a search for a fragment's layers with the learned potential PET-MAD (89 atoms): 1,288 s on 16 vCPUs (AMD EPYC).", "anneals by molecular dynamics, and relaxations with a learned potential, and not DFT (71 atoms): 128 s on one shared H100.", "relaxations with a learned potential, and not DFT, 2 runs (71 to 72 atoms): 1 s each on one shared H100.", "rev-vdW-DF2 relaxation of a slab in our DFT code, 8 runs (71 to 72 atoms): 31 to 72 s each on 16 vCPUs (AMD EPYC).", "rev-vdW-DF2 single point on a slab in our DFT code, with a search for lower electronic states, 4 runs (71 to 72 atoms): 15 to 332 s each on 16 vCPUs (AMD EPYC).", "a search for a fragment's poses with the learned potential PET-MAD (65 atoms): 39 s on 16 vCPUs (AMD EPYC).", "a search for a fragment's poses among spectators with the learned potential PET-MAD (72 atoms): 121 s on 16 vCPUs (AMD EPYC).", "r²SCAN+rVV10 single point on a slab in our DFT code, with a search for lower electronic states, 2 runs (71 to 72 atoms): 116 to 137 s each on 16 vCPUs (AMD EPYC).", "optB88-vdW single point on a slab in our DFT code, with a search for lower electronic states, 2 runs (71 to 72 atoms): 29 to 38 s each on 16 vCPUs (AMD EPYC).", "RPBE single point on a slab in our DFT code, with a search for lower electronic states, 2 runs (71 to 72 atoms): 27 to 30 s each on 16 vCPUs (AMD EPYC).", "rev-vdW-DF2 force constants of an adsorbate by finite differences in our DFT code (72 atoms): 50 s on 16 vCPUs (AMD EPYC)."]}